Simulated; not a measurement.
{"formula": "C11H10Br2O3", "space_group": "P2_1", "property": "orbital make-up of the electronic states", "method": {"name": "r²SCAN+rVV10, with Löwdin's projections of the states", "program": "our DFT code", "known_error": "In our tests on 61 crystals, our DFT code and VASP agreed within 0.05 eV on a centre and 1 point on a share nine times in ten, but another choice of orbitals often changes a share by 10 to 60% of itself, and typically moves a centre by 0.1 eV, or by 0.3 for an early metal's d and 0.7 for a metal's p."}, "notes": ["Our DFT code projects the states on free atoms' orbitals, made orthogonal by Löwdin's method, and our own script averages over energy, so counts and shares are approximate.", "A shell's centre is the mean energy of the middle 80% of its filled states, over all its element's atoms, and its marks are the means around their 10% and 90% points. Its count includes its share of the bonds, so a formally empty shell has one too.", "What a shell has below the lowest energy that is counted, as in the 2s bands of N, O and F, is left out, so its count can be short.", "Energies are from the valence-band top, and states are counted down to −12 eV. A shell may have gaps between its marks, so its centre is a mean and needn't be a level. Weight in a distant band can pull a mark far out, and the centre too.", "The shares of the highest filled and the lowest empty state are means over any states that are degenerate with them. Those within 0.3 eV can differ, since a flatter band nearby can outweigh that state.", "The rest of the states lies in shells that aren't named, such as most elements' outer s, or in no orbital, as between the atoms.", "These states are calculated without spin–orbit coupling, which would split Br 4p.", "The remaining notes are on the crystal's structure and ground state.", "In a crystal of molecules, the gap in r²SCAN+rVV10 was typically 35 to 45% narrower than by G₀W₀ in our tests."], "structure": {"cell": {"a": 6.93, "b": 8.201, "c": 9.927, "beta": 109.63}, "sites": [["C", "2a", -0.0104, 0.0004, 0.1621], ["C", "2a", 0.0923, 0.5946, 0.3021], ["C", "2a", 0.0998, 0.864, 0.2619], ["C", "2a", 0.1338, 0.1036, 0.1094], ["C", "2a", 0.1949, 0.6085, 0.4643], ["C", "2a", 0.1926, 0.904, 0.4222], ["C", "2a", 0.231, 0.7791, 0.5162], ["C", "2a", 0.2562, 0.6221, 0.2348], ["C", "2a", 0.2656, 0.7814, 0.2145], ["C", "2a", 0.2647, 1, 0.0458], ["C", "2a", 0.3986, 0.8821, 0.1571], ["H", "2a", 0.0053, 0.4816, 0.2758], ["H", "2a", 0.0411, 0.188, 0.0285], ["H", "2a", 0.0974, 0.5753, 0.7878], ["H", "2a", 0.1219, 0.4399, 0.9297], ["H", "2a", 0.167, 0.9286, 0.9551], ["H", "2a", 0.234, 0.1775, 0.1965], ["H", "2a", 0.354, 0.528, 0.2173], ["H", "2a", 0.3643, 0.0765, 0.0076], ["H", "2a", 0.3501, 0.2646, 0.834], ["H", "2a", 0.5003, 0.9551, 0.2455], ["O", "2a", 0.0401, 0.2314, 0.7454], ["O", "2a", 0.2497, 0.4897, 0.5408], ["O", "2a", 0.4832, 0.2855, 0.9048], ["Br", "2a", 0.2494, 0.1214, 0.4793], ["Br", "2a", 0.3421, 0.8035, 0.7169]], "relaxed_in": "r²SCAN+rVV10", "starting_structure": "a measured one from the Crystallography Open Database"}, "values": {"filled_shells": {"C 2p": {"electrons_per_atom": 2.7, "centre_eV": -5.01, "lower_mark_eV": -9.4, "upper_mark_eV": -1.4}, "H 1s": {"electrons_per_atom": 0.7, "centre_eV": -5.16, "lower_mark_eV": -9.7, "upper_mark_eV": -2.1}, "O 2p": {"electrons_per_atom": 4.6, "centre_eV": -3.82, "lower_mark_eV": -7.9, "upper_mark_eV": -0.7}, "Br 4p": {"electrons_per_atom": 4.9, "centre_eV": -2.69, "lower_mark_eV": -5.9, "upper_mark_eV": -1.0}}, "shares_within_0.3_eV_of_the_valence_band_top_percent": {"C 2p": 61, "O 2p": 19, "Br 4p": 12, "H 1s": 4, "the rest": 4}, "shares_within_0.3_eV_of_the_conduction_band_bottom_percent": {"C 2p": 69, "O 2p": 20, "Br 4p": 5, "H 1s": 1, "the rest": 4}, "shares_of_the_highest_filled_state_percent": {"C 2p": 60, "O 2p": 21, "Br 4p": 12, "H 1s": 4, "the rest": 4}, "shares_of_the_lowest_empty_state_percent": {"C 2p": 71, "O 2p": 20, "Br 4p": 4, "H 1s": 1, "the rest": 4}}, "ground_state": {"method": "r²SCAN+rVV10", "program": "our DFT code", "energy_above_hull_meV_per_atom": 302, "magnetic_order": "none"}, "notes_on_the_results": {"notes": ["The remaining notes are on the crystal's structure and ground state.", "Its volume ends 5% smaller than in the measured structure from which it began. The calculation leaves out thermal and zero-point expansion."]}, "run_times": {"this_property": ["Our DFT code, r²SCAN+rVV10 single point with density of states (52 atoms, 36 k-points, 378-point k-mesh for the density of states): 2.1 min on 16 vCPUs (AMD EPYC)."]}}